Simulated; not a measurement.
{"formula": "CsPH2", "space_group": "Imm2", "property": "band gap", "method": {"name": "HSE06, without phonons or spin–orbit coupling, but for the values that name the coupling", "program": "dft", "known_error": "In our tests on 150 semiconductors to which it gave 1 to 4 eV, HSE06 missed the measured gap by 0.3 eV on average, and was up to about 1 eV too narrow in ionic ones."}, "notes": ["Coordinates of k are in the reciprocal axes of the conventional cell."], "structure": {"cell": {"a": 4.601, "b": 5.933, "c": 7.538}, "sites": [["Cs", "2a", 0, 0, 0], ["P", "2a", 0, 0, 0.482], ["H", "4c", 0.2249, 0, 0.6127]], "relaxed_in": "r²SCAN+rVV10", "starting_structure": "a calculated one from the Alexandria database"}, "values": {"band_gap_eV": 2.75, "gap_type": "indirect", "valence_top_at": "Γ", "conduction_bottom_at": "zone-boundary point k = (0.5, 0.5, 0)", "least_direct_gap_eV": 2.89, "least_direct_gap_at": "zone-boundary point k = (0.5, 0.5, 0)", "band_gap_with_spin_orbit_eV": 2.75}, "ground_state": {"method": "r²SCAN+rVV10", "program": "dft", "energy_above_hull_meV_per_atom": 27, "band_gap_eV": 2.03, "magnetic_order": "none"}, "notes_on_the_results": {"notes": ["Spin–orbit coupling doesn't change the gap in r²SCAN on this structure, and so is taken not to change HSE06's.", "The remaining notes are on the crystal's structure and ground state.", "The crystal lies 27 meV per atom above another structure of this formula, one from our own calculations in space group P2_1."]}, "run_times": {"this_property": ["HSE06 single point with band energies (4 atoms, 108 k-points, bands at 1 k-point): 12 s on 16 vCPUs (Intel Xeon).", "r²SCAN single point, 2 runs (4 atoms): 4 s (96 k-points) and 5 s (384 k-points) on 4 vCPUs.", "r²SCAN single point with band energies, 2 runs (4 atoms, 96 k-points): 4 s (bands at 9 k-points) and 6 s (bands at 102 k-points) on 4 vCPUs (AMD EPYC).", "r²SCAN+SOC single point with band energies (4 atoms, 96 k-points, with a search for the band edges over many further k-points): 5 s on 16 vCPUs (AMD EPYC).", "Together these used 5.8 vCPU-minutes.", "Of these, the runs added for a study of the band edges with spin–orbit coupling (methods run: r²SCAN, r²SCAN+SOC) used 2.6 vCPU-minutes.", "A calculation may also rest on runs that weren't added for it."]}}